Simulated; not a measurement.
{"formula": "KNiGa2(PO4)3·2H2O", "space_group": "C2/c", "property": "surface energy and band edges", "of": {"face": "(0 0 1)", "termination": "O, with half a plane of H at 0.08 Å and OH at 0.48 Å beneath it as cut"}, "method": {"name": "r²SCAN+U (U = 2.4 eV on Ni) on a slab, with HSE06 for the band edges that are marked so", "program": "dft", "known_error": "Magnets with a gap are untested, and on ten faces of other crystals ionisation energies were on average 0.8 eV too low in r²SCAN and 0.4 eV off in HSE06, and up to 1.7 and 1.1 too low. No slab in those tests had a U."}, "notes": ["The slab was started in the crystal's magnetic order, and no other was tried at the face.", "The band edges are the crystal's own, and leave out the face's states in the gap.", "The moments are sizes, for each element's outermost atoms, however deep those lie. Each is within a sphere whose radius is about 0.4 of its atom's shortest bond, so a change in that bond at the face changes the value by that alone.", "The cut isn't flat, but goes round some atoms.", "The cut breaks 6.0 Ga–O (1.86 to 1.95 Å), 3.0 K–O (3.43 Å) and 3.0 Ni–O (2.12 Å) bonds per nm², for the two new faces together.", "With a U, the d or f electrons at a face may have several states, and no other was sought.", "The slab is bare and stoichiometric. A learned potential (PET-OMat) chose its cut and starting positions, from which r²SCAN+U relaxed it, with its middle held. A reconstruction may have been missed.", "The remaining notes are on the crystal's structure and ground state.", "In our tests on oxides of divalent Mn or Ni, the gap in r²SCAN with a U was mostly too narrow, by up to 1.8 eV.", "r²SCAN+U can choose the wrong magnetic order, or give one to a crystal that really has none."], "caution": "Some of these results are doubtful; see the notes after them.", "structure": {"cell": {"a": 13.237, "b": 10.138, "c": 8.839, "beta": 107.56}, "sites": [["K", "4e", 0, 0.1356, 0.25], ["Ni", "4e", 0, 0.7748, 0.25], ["Ga", "8f", 0.172, 0.4248, 0.5687], ["H", "8f", 0.1403, 0.2763, 0.0462], ["H", "8f", 0.1436, 0.128, 0.9975], ["P", "4e", 0, 0.5014, 0.25], ["P", "8f", 0.2095, 0.1265, 0.6806], ["O", "8f", 0.0576, 0.4086, 0.3852], ["O", "8f", 0.0737, 0.4007, 0.7004], ["O", "8f", 0.099, 0.1005, 0.6905], ["O", "8f", 0.0966, 0.2037, 0.9878], ["O", "8f", 0.2049, 0.4098, 0.1606], ["O", "8f", 0.2243, 0.0426, 0.5433], ["O", "8f", 0.2372, 0.2716, 0.6591]], "relaxed_in": "r²SCAN+U (U = 2.4 eV on Ni)", "starting_structure": "a measured one from the Crystallography Open Database", "slab": {"atoms": 150, "thickness_A": 25.3, "surface_cell": {"a": 8.34, "b": 8.34, "gamma": 105.1}}}, "values": {"surface_energy_J_per_m2": 0.94, "ionisation_energy_eV": 7.97, "electron_affinity_eV": 3.3, "ionisation_energy_hse06_eV": 8.77, "electron_affinity_hse06_eV": 2.8, "gap_at_face_eV": 3.18, "filled_surface_states_above_valence_top_eV": 1.01, "empty_surface_states_below_conduction_bottom_eV": 0.48, "tensile_surface_stress_averaged_over_directions_N_per_m": -0.5, "outer_atoms_move_out_from_slab_middle_A": {"O": 0.69}, "moment_within_spheres_of_topmost_atoms_μB": {"Ni": 1.68}, "their_moment_within_spheres_in_the_crystal_μB": {"Ni": 1.73}}, "ground_state": {"method": "r²SCAN+U", "program": "dft", "energy_above_hull_meV_per_atom": 0, "magnetic_order": "ferromagnetic", "kind_of_order_is_decided_in_this_method": false}, "notes_on_the_results": {"notes": ["Relaxing moves H atoms by up to 2.4 Å, so the values are of a face that has rearranged, and may no longer end as it was cut.", "Another cut of this face, which the learned potential puts about as low or lower, wasn't calculated to the end or failed a check.", "The remaining notes are on the crystal's structure and ground state.", "The magnetic order is undecided, since the lowest states are too close to rank with confidence.", "The gap depends on the order: in r²SCAN+U and on the same k-points, another state, with opposed spins and no net moment, has a gap that is 0.06 eV wider."]}, "run_times": {"this_property": ["The learned potential PET-OMat, first guess at the structure, which DFT may not use (50 atoms): 13 s on 4 vCPUs (Intel Xeon).", "The learned potential PET-OMat, screening and relaxations of candidate slabs, 6 runs: from 8 s (at most 96 atoms) to 26 min (at most 200 atoms, 14 faces) on 16 vCPUs, summing to 45 min.", "r²SCAN+U relaxation in a fixed cell, 8 runs (4 k-points, spin-polarised, cell with vacuum): from 57 s (100 atoms, 9 steps) to 5.5 min (150 atoms, 8 steps) on 16 vCPUs, summing to 21 min.", "r²SCAN+U single point, 14 runs (spin-polarised): from 13 s (50 atoms, 3×3×3 k-mesh) to 2.3 min (150 atoms, 9 k-points, cell with vacuum) on 16 vCPUs, summing to 17 min.", "r²SCAN+U single point with band energies, 5 runs (spin-polarised): from 15 s (50 atoms, 12 k-points, bands at 1 k-point) to 8.0 min (150 atoms, 4 k-points, bands at 14 k-points, cell with vacuum) on 16 vCPUs (Intel Xeon), summing to 28 min.", "HSE06 single point with band energies (50 atoms, 12 k-points, bands at 1 k-point, spin-polarised): 96 s on 16 vCPUs (Intel Xeon).", "HSE06 single point, 3 runs (100 atoms, 4 k-points, spin-polarised, cell with vacuum): 5.2 to 12 min each on 16 vCPUs (Intel Xeon), summing to 22 min.", "Together these used 36 vCPU-hours.", "These runs were for 4 cuts of its faces together."]}}